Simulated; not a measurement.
{"formula": "Ti2WAu", "space_group": "P4/mmm", "property": "optical response and colour of a metal", "method": {"name": "r²SCAN", "program": "dft", "known_error": "In our tests on 21 metals, its reflectance near 633 nm missed the measured one by 4 percentage points in the median, but by 19 to 28 in copper, TiN and AuAl₂, and in an earlier test by 38 in VN."}, "notes": ["The spectrum is that of independent particles, without local fields or spin–orbit coupling. The free electrons' damping isn't calculated, but taken as 0.1 eV. The transitions between bands are smeared by 0.1 eV, and their lifetimes, which would smooth peaks and dips, are left out.", "A reflectance is a flat surface's at normal incidence, and the colour is that of its mirror reflection in daylight. They and ε are means over polarisations. The film is free-standing and has that mean ε, and the sunlight is AM1.5G. The sphere is far smaller than the wavelength, and a value for a range is a mean over photon energy.", "r²SCAN puts the filled d bands of Au too high, so any transitions from them begin too low, in a true metal by some tenths of an eV.", "The lowest plasmon is taken as the first energy at which ε₁ rises through zero with an ε₂ under 2, or under 5 if that zero is sharp. The strongest peak of energy loss can lie far higher. Over 8 eV ε₁ often grazes zero, so the plasmon can be many eV wide, and another zero could have counted. Its energy hasn't been tested against measurement."], "structure": {"cell": {"a": 3.225, "c": 6.274}, "sites": [["Ti", "2g", 0, 0, 0.2333], ["W", "1c", 0.5, 0.5, 0], ["Au", "1d", 0.5, 0.5, 0.5]], "relaxed_in": "r²SCAN", "starting_structure": "a calculated one from the Alexandria database"}, "values": {"unscreened_plasma_energy_of_free_electrons_eV": 4.54, "least_unscreened_plasma_energy_over_polarisations_eV": 4.03, "polarisation_of_plasmon_and_onset": "across c", "lowest_plasmon_eV": 13.2, "interband_onset_eV": null, "reflectance_percent": {"450 nm": 54, "550 nm": 60, "633 nm": 57, "650 nm": 57}, "permittivity_at_633_nm": {"ε1": 5.4, "ε2": 29}, "interband_ε2": {"0.5 eV": 53, "0.75 eV": 31, "1 eV": 28, "1.25 eV": 25, "1.5 eV": 23, "2 eV": 28, "3 eV": 16, "5 eV": 10}, "colour_CIELAB": {"L*": 81, "a*": -2, "b*": 4, "C*": 5}, "sunlight_absorbed_by_an_opaque_piece_percent": 41, "daylight_through_a_10_nm_film_percent": 16, "width_of_hyperbolic_range_eV": 0.0, "absorption_of_a_small_sphere_in_water_um2_per_um3": {"400 to 700 nm": 12, "700 to 1350 nm": 4.9}, "mean_interband_ε2_from_800_to_2500_nm": 29}, "ground_state": {"method": "r²SCAN", "program": "dft", "energy_above_hull_meV_per_atom": 36, "magnetic_order": "none"}, "notes_on_the_results": {"notes": ["The free electrons' plasma energy is 4.54 eV (4.8 across c and 4.0 along c). The plasmon is given for light polarised across c, where the crystal conducts best. That polarisation's ε₁ first rises through zero at 1.06 eV, but with an ε₂ of 28 that is too damped to count as a plasmon. The lowest zero that is sharp, or has little loss, is the plasmon at 13.20 eV.", "Up to 8 eV, the mean ε₂ of the transitions between bands has a local peak of 29 at 2.1 eV. For light polarised across c, the ε₂ of the transitions between bands is already over 1 at 0.3 eV, the lowest energy that is looked at, so no onset is given. A clear window, in which it stays under 1 just above the plasmon, is looked for only where the plasmon lies under 5 eV.", "At 633 nm, by axis, ε is 8.7 + 27i across c and −1.3 + 31i along c. Depending on the polarisation, it reflects 55% across c and 61% along c, a contrast of 6 points.", "The absorption of a small sphere of it in water has no strong, clear peak between 0.5 and 5 eV, but rises to 50 μm² per μm³ by 5 eV. The sphere's plasmon needs ε₁ near −3.5 and a small ε₂.", "From 2.44 eV to 3.18 eV, ε₁ is negative for one polarisation and positive for another, and that is the widest of several such stretches. But to count as hyperbolic it has to be larger in size than ε₂ in both, and no such range is 0.05 eV wide. Within that stretch it comes nearest at 2.77 eV, where ε is −3.8 + 19i across c and 3.6 + 18i along c."]}, "run_times": {"this_property": ["r²SCAN single point with independent-particle optics (4 atoms, 968 k-points, 484-point k-mesh for the optics, 66 bands, k·p interpolation between the k-points): 40 s on 4 vCPUs (AMD EPYC)."]}}